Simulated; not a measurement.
{"formula": "Zn2PdF8", "space_group": "C2/m", "property": "refractive index and optical absorption", "method": {"name": "r²SCAN by independent particles, moved to HSE06's gap, without excitons, local fields, phonons or spin–orbit coupling", "program": "dft", "known_error": "In our tests on 54 crystals with direct gaps over 1.2 eV, it missed the refractive index measured below the gap by 3% on average, while Abbe numbers were about a quarter too high, and absorption near the edge was often only half the measured."}, "notes": ["If this gap lies between the filled and the empty d levels of Pd, excitations within that shell can absorb light far below it.", "The onsets share the error of HSE06's gap. We have no test on such crystals, and in our tests on nine compounds of Pd, Pt or Ir without moments, none an oxide, fluoride or chloride, HSE06 missed the measured gap by 0.3 eV on average, either way.", "Coordinates of k are in the reciprocal axes of the conventional cell.", "The remaining notes are on the crystal's structure and ground state.", "In our tests on compounds of Rh, Ir, Pd, Pt or Au with oxygen or a halogen, the gap in r²SCAN was typically 30 to 50% narrower than HSE06's, which may itself be too wide."], "values": {"refractive_index_at_long_wavelengths": 1.8, "electronic_permittivity": 3.23, "refractive_index_at_589_nm": 1.86, "refractive_index_at_589_nm_by_polarisation": {"at 7° from c": 1.75, "nearly perpendicular to the bc plane": 1.9, "along b": 1.92}, "birefringence_at_long_wavelengths": 0.138, "birefringence_at_589_nm": 0.164, "abbe_number": 17, "onset_of_direct_absorption_at_1_per_μm_eV": 3.86, "onset_above_band_gap_eV": 0.14, "onset_of_direct_absorption_at_10_per_μm_eV": 4.08, "direct_absorption_at_589_nm_per_μm": 0, "efficiency_of_an_ideal_solar_cell_0.5_μm_thick_by_direct_absorption_percent": 0.1}, "structure": {"cell": {"a": 9.19, "b": 6.773, "c": 4.188, "beta": 91.94}, "sites": [["Zn", "4i", 0.3791, 0, 0.2353], ["Pd", "2a", 0, 0, 0], ["F", "4i", 0.1687, 0, 0.2823], ["F", "4i", 0.4025, 0, 0.7369], ["F", "8j", 0.103, 0.2026, 0.7774]], "relaxed_in": "r²SCAN", "starting_structure": "a calculated one from the Alexandria database"}, "ground_state": {"method": "r²SCAN", "program": "dft", "energy_above_hull_meV_per_atom": 58, "magnetic_order": "none"}, "notes_on_the_results": {"notes": ["Every transition is moved up by 1.69 eV, which makes the least direct gap 3.83 eV, as in HSE06. The band gap in HSE06 is 3.72 eV, and without phonons nothing is absorbed between the two.", "The transition across r²SCAN's least direct gap, at the zone-boundary point k = (1, 0, −0.5), is forbidden or nearly so: its Kane energy 2|p|²/m is under 0.01 eV. The first transition at that point whose mean Kane energy is 1 eV or more lies 2.28 eV higher.", "Some polarisation reaches 1 per μm at 3.84 eV, and at 3.96 eV all of them do, a spread of 0.12 eV. The first polarisation lies at 46° from a and the last at 31° from a, 77° apart.", "Up to 11 eV, the mean ε₂, smoothed, has peaks of 3.8 at 4.8 eV, 3.6 at 6.5 eV, 2.0 at 7.9 eV and 2.1 at 8.9 eV."]}, "run_times": {"this_property": ["HSE06 single point with band energies (11 atoms, 80 k-points, bands at 7 k-points): 23 s on 16 vCPUs (AMD EPYC).", "r²SCAN single point with independent-particle optics, 2 runs (11 atoms, 120 k-points): 14 s (1 k-point for the optics, 21 empty bands) and 5.3 min (36 empty bands) on 4 vCPUs (AMD EPYC).", "Together these used 28 vCPU-minutes."]}}